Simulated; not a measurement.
{"formula": "HgNpGeI6", "space_group": "P312", "property": "electric field gradients and quadrupole couplings", "method": {"name": "r²SCAN+rVV10", "program": "dft", "known_error": "These runs use the DFT code's usual PAW data, as the ground state did."}, "notes": ["The gradients are for atoms at rest. Vzz is the tensor's principal value of largest size. A coupling is the size of eQVzz/h, for the isotope's tabulated quadrupole moment Q (Stone, IAEA, INDC(NDS)-0833, 2021).", "Spin–orbit coupling is left out, which can move the gradients at and beside Hg, Np and I. In our tests it moved some heavy elements' by next to nothing, and Bi's in Bi₂Se₃ by over half.", "We haven't compared a gradient at Hg with measurement, so the known error doesn't cover it.", "The gradients are those of the magnetic state, whose order, uneven filling of the orbitals or slight distortion can give a site a gradient or an asymmetry that the structure's symmetry forbids. Where it makes a site's atoms differ, the largest is given. An NQR line leaves out the hyperfine field of that order, which would split it.", "The remaining notes are on the crystal's structure and ground state.", "A partly filled 5f shell has several states in r²SCAN, and a calculation can end in one that is up to 0.1 eV per atom above the lowest, with another gap and another ranking of the magnetic orders.", "The ground state's moments on neptunium are the spins alone, without the orbital moments that spin–orbit coupling brings. The real moments on neptunium, and their order, may be quite different, or they may vanish.", "r²SCAN puts the filled 5f levels of neptunium too high and the empty ones too low, so the real gap may be much wider than r²SCAN's, as it was by 1.5 to 2 eV in our tests of three dioxides.", "r²SCAN+rVV10 can choose the wrong magnetic order, or give one to a crystal that really has none."], "caution": "The crystal's structure or ground state is in some doubt; see the notes after the results.", "structure": {"cell": {"a": 7.63, "c": 7.777}, "sites": [["Hg", "1a", 0, 0, 0], ["Np", "1d", "1/3", "2/3", 0.5], ["Ge", "1f", "2/3", "1/3", 0.5], ["I", "6l", -0.002, 0.357, 0.7216]], "relaxed_in": "r²SCAN+rVV10", "starting_structure": "a calculated one from the Alexandria database"}, "values": {"sites": {"Hg": {"Vzz_1e21_V_per_m2": -2.36, "asymmetry": 0.01, "Vzz_axis": "along c", "isotope": "201Hg", "quadrupole_coupling_size_MHz": 22.0, "highest_NQR_line_MHz": 11.0}, "Np": {"Vzz_1e21_V_per_m2": null}, "Ge": {"Vzz_1e21_V_per_m2": -0.78, "asymmetry": 0.01, "isotope": "73Ge", "quadrupole_coupling_size_MHz": 3.71, "highest_NQR_line_MHz": 0.618}, "I": {"Vzz_1e21_V_per_m2": -23.2, "asymmetry": 0.65, "isotope": "127I", "quadrupole_coupling_size_MHz": 386, "highest_NQR_line_MHz": 108}}}, "ground_state": {"method": "r²SCAN+rVV10", "program": "dft", "energy_above_hull_meV_per_atom": 129, "magnetic_order": "antiferromagnetic"}, "notes_on_the_results": {"notes": ["In 10²¹ V/m², Vzz comes out as +3.87 (asymmetry 0.02) at Np. That isn't given as a value, since the f shell may be partly filled, and this calculation can't be relied on for which of its orbitals are filled.", "The remaining notes are on the crystal's structure and ground state.", "The crystal's relaxation moved far from the starting structure.", "The crystal's strongest bonds, judged by their lengths, formed layers before its relaxation, and now form a three-dimensional network.", "The spins lie 7.6 Å or more apart and hardly couple, so they would be paramagnetic at all but the lowest temperatures.", "The ground state's band edges weren't searched for again with spin–orbit coupling, so its gap with that may be too wide."]}, "run_times": {"this_property": ["r²SCAN+rVV10 single point with electric field gradients (18 atoms, 90 k-points, spin-polarised): 1.8 min on 16 vCPUs (Intel Xeon)."]}}